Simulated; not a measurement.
{"material": "Ba₀.₅Ca₀.₅Hf₀.₇₅Sn₀.₂₅O₃/Ba₀.₅Pb₀.₅ZrO₃ on SrHfO₃(001)", "family": "junctions of perovskite oxides", "design": {"substrate": "SrHfO3", "face": "001", "first": "Ba0.5Ca0.5Hf0.75Sn0.25O3", "second": "Ba0.5Pb0.5ZrO3"}, "junction": "Ba₀.₅Ca₀.₅Hf₀.₇₅Sn₀.₂₅O₃/Ba₀.₅Pb₀.₅ZrO₃ on SrHfO₃(001)", "structure": "perovskite", "substrate": "SrHfO₃", "face": "(001)", "method": {"program": "dft", "version": "0.2.0 for most permittivities and relaxations of superlattices", "settings": "PAW at 520 eV. Each layer is relaxed in r²SCAN as a strained bulk crystal. Its band edges are those of a dielectric-dependent hybrid, which is PBE0 with its share of exact exchange set once to the inverse of the layer's electronic permittivity in r²SCAN. r²SCAN adds the shifts from a finer k-mesh and from spin–orbit coupling. The potentials at the atoms of an r²SCAN superlattice line up the two layers, whose middles are held while the interfaces relax, and the barriers are the mean of its two interfaces'."}, "check_against_measurements": {"summary": "The barrier for holes was compared with five measured junctions (Schafranek et al., 2011; Treske et al., 2015; Baniecki et al., 2017; Kim et al., 2019; Hoffmann et al., 2026), which are too few for a verdict. Two of the five are photoemission values that their authors think 0.3 and 0.4 eV too small, and two more junctions were left out since laboratories disagree. Its mean error was 0.58 eV in a value, more than the measured values' mean size of 0.34 eV, and 0.43 eV in a change between two junctions, which beats predicting no change (0.73 eV) only through one of the five. Two barriers calculated as 1.1 eV were measured as 0.16 and 0.30 eV, and one calculated as −0.54 eV as 0.15 eV. HSE06, which hadn't been chosen beforehand, did better on the same five, with 0.37 eV in a value and 0.16 eV in a change. The barrier for electrons did worse than predicting no change, with a mean error of 1.2 eV on six junctions, whose values were derived from valence offsets and gaps, or from tunnelling fits that their authors call underestimates (Kim et al., 2017 and 2019; Cho et al., 2021). Alloys and the gaps are unchecked.", "properties": {"barrier for holes": {"bar": "missed, with too few cases, an error in a change of 0.43 eV, against a bar of 0.35 and 0.73 for predicting no change, and an error in a value of 0.58 eV, against a bar of 0.17", "least_change_taken_as_resolved": "0.75 eV"}}, "failed": {"barrier for electrons": "an error in a change of 0.83 eV, against a bar of 0.13 and 0.27 for predicting no change"}}, "warnings": "An alloy is one small ordered cell, the interfaces are undoped, and the atoms don't vibrate. Whether a layer could be grown, or would relax its strain, separate or take another structure, is untested. Each bulk layer keeps a centre of inversion, so a ferroelectric is calculated unpolarised. The superlattice's free planes can polarise. In five junctions with a titanate, barring their moves in the plane changed the r²SCAN line-up by up to 0.05 eV. Relaxed in the DFT code's r²SCAN, eleven alloys' lattice constants lay from 0.1% below to 0.8% above the interpolated ones, so an alloy's strains can be out by that much. Two B cations in equal amounts are in rock-salt order, whose gap may be far from a random alloy's. The layers share an AO plane at one interface and a BO₂ plane at the other, and the barriers are the mean of the two. Those planes leave no charge even where the cations' valences differ, so any electron gas is left out.", "definitions": "The barrier for electrons is the second layer's conduction edge less the first's, and that for holes is the first's valence edge less the second's. Of the four methods, the last is the result, and the only one that the check against measurements speaks of. The substrate only sets the lattice in the plane. Strain is positive under tension, against a lattice that in an alloy is interpolated linearly between calculated ones.", "barriers_from_the_first_layer_into_the_second_eV": {"r²SCAN": {"electrons": -0.853, "holes": -0.686}, "HSE06": {"electrons": -0.839, "holes": -0.964}, "dielectric-dependent hybrid": {"electrons": -0.98, "holes": -1.189}, "that hybrid with spin–orbit coupling": {"electrons": -1.092, "holes": -1.176}}, "calculated_alignment": "straddling (type I)", "layers": [{"material": "Ba₀.₅Ca₀.₅Hf₀.₇₅Sn₀.₂₅O₃", "is_an_ordered_model_of_an_alloy": true, "strains_along_the_cell_vectors_in_the_plane_percent": [0.35, 0.35], "principal_strains_in_the_plane_percent": [0.35, 0.35], "strain_along_the_growth_percent": 0.51, "mean_bonds_A": {"Hf–O": 2.086, "Sn–O": 2.075}, "mean_B_O_B_angles_degrees": {"in the plane": 159.5, "across the plane": 157.0}, "electronic_permittivity_r2scan": 4.16, "share_of_exact_exchange": 0.24, "orbitals_of_the_edges_r2scan": {"valence": {"O 2p": 0.993}, "conduction": {"O 2s": 0.219, "O 2p": 0.135, "Hf 6s": 0.069, "Hf 5d": 0.134, "Sn 5s": 0.287, "Ba 5s": 0.007, "Ba 6s": 0.07, "Ca 4s": 0.07}}, "gap_eV": {"r²SCAN": 4.83, "HSE06": 5.825, "dielectric-dependent hybrid": 6.474, "that hybrid with spin–orbit coupling": 6.453}, "structure_before_relaxing_A": {"symbols": ["O", "O", "O", "O", "O", "O", "O", "O", "O", "O", "O", "O", "Hf", "Hf", "Hf", "Sn", "Ba", "Ca", "Ba", "Ca"], "cell": [[5.78, 0.0, 0.0], [0.0, 5.78, 0.0], [0.0, 0.0, 8.129076]], "positions": [[1.3005, 1.5895, -0.203224], [4.1905, 1.3005, 0.203224], [1.5895, 4.4795, -0.203224], [4.4795, 4.1905, 0.203224], [0.289005, 0.0, 2.032269], [2.600995, 2.89, 2.032269], [1.3005, 1.5895, 4.267762], [4.1905, 1.3005, 3.861314], [1.5895, 4.4795, 4.267762], [4.4795, 4.1905, 3.861314], [-0.289005, 0.0, 6.096807], [3.179005, 2.89, 6.096807], [0.0, 0.0, 0.0], [2.89, 2.89, 0.0], [0.0, 0.0, 4.064538], [2.89, 2.89, 4.064538], [2.89, 0.0, 2.032269], [0.0, 2.89, 2.032269], [2.89, 0.0, 6.096807], [0.0, 2.89, 6.096807]]}, "structure_after_relaxing_A": {"symbols": ["O", "O", "O", "O", "O", "O", "O", "O", "O", "O", "O", "O", "Hf", "Hf", "Hf", "Sn", "Ba", "Ca", "Ba", "Ca"], "cell": [[5.78, 0.0, 0.0], [0.0, 5.78, 0.0], [-0.003237, 0.004095, 8.187197]], "positions": [[1.199149, 1.693809, 7.803073], [4.135717, 1.246285, 0.028383], [1.641046, 4.53781, 8.158814], [4.577614, 4.090286, 0.384123], [0.202049, 0.35259, 2.048189], [2.498566, 2.722603, 2.054042], [1.236854, 1.662953, 4.470856], [4.186523, 1.307042, 4.066183], [1.590241, 4.477053, 4.121014], [4.539909, 4.121142, 3.716341], [5.574714, -0.348495, 6.139008], [3.278198, 3.061492, 6.133154], [0.0, -0.0, -0.0], [2.89, 2.89, -0.0], [-0.001618, 0.002048, 4.093598], [2.888382, 2.892048, 4.093598], [2.934255, -0.062841, 2.057255], [0.066971, 2.791015, 2.073282], [2.842508, 0.066936, 6.129941], [-0.070208, 2.99308, 6.113915]]}}, {"material": "Ba₀.₅Pb₀.₅ZrO₃", "is_an_ordered_model_of_an_alloy": true, "strains_along_the_cell_vectors_in_the_plane_percent": [-1.97, -1.97], "principal_strains_in_the_plane_percent": [-1.97, -1.97], "strain_along_the_growth_percent": 2.01, "mean_bonds_A": {"Zr–O": 2.096}, "mean_B_O_B_angles_degrees": {"in the plane": 161.0, "across the plane": 165.1}, "electronic_permittivity_r2scan": 5.16, "share_of_exact_exchange": 0.194, "orbitals_of_the_edges_r2scan": {"valence": {"O 2p": 0.773, "Pb 6s": 0.219}, "conduction": {"O 2p": 0.017, "Zr 4d": 0.949, "Pb 6p": 0.03}}, "gap_eV": {"r²SCAN": 3.291, "HSE06": 4.023, "dielectric-dependent hybrid": 4.305, "that hybrid with spin–orbit coupling": 4.185}, "structure_before_relaxing_A": {"symbols": ["O", "O", "O", "O", "O", "O", "O", "O", "O", "O", "O", "O", "Zr", "Zr", "Zr", "Zr", "Ba", "Pb", "Ba", "Pb"], "cell": [[5.78, 0.0, 0.0], [0.0, 5.78, 0.0], [0.0, 0.0, 8.439015]], "positions": [[1.3005, 1.5895, -0.210955], [4.1905, 1.3005, 0.210955], [1.5895, 4.4795, -0.210955], [4.4795, 4.1905, 0.210955], [0.289028, 0.0, 2.109754], [2.600972, 2.89, 2.109754], [1.3005, 1.5895, 4.430463], [4.1905, 1.3005, 4.008552], [1.5895, 4.4795, 4.430463], [4.4795, 4.1905, 4.008552], [-0.289028, 0.0, 6.329261], [3.179028, 2.89, 6.329261], [0.0, 0.0, 0.0], [2.89, 2.89, 0.0], [0.0, 0.0, 4.219507], [2.89, 2.89, 4.219507], [2.89, 0.0, 2.109754], [0.0, 2.89, 2.109754], [2.89, 0.0, 6.329261], [0.0, 2.89, 6.329261]]}, "structure_after_relaxing_A": {"symbols": ["O", "O", "O", "O", "O", "O", "O", "O", "O", "O", "O", "O", "Zr", "Zr", "Zr", "Zr", "Ba", "Pb", "Ba", "Pb"], "cell": [[5.78, 0.0, 0.0], [0.0, 5.78, 0.0], [0.0, 0.0, 8.506352]], "positions": [[1.236857, 1.653179, 8.268468], [4.118086, 1.228045, 0.000212], [1.661914, 4.551955, 8.50614], [4.543143, 4.126821, 0.237884], [0.130165, 0.24462, 2.126588], [2.644878, 2.760069, 2.126588], [1.236857, 1.653179, 4.49106], [4.118086, 1.228045, 4.252964], [1.661914, 4.551955, 4.253388], [4.543143, 4.126821, 4.015292], [5.649835, -0.24462, 6.379764], [3.135122, 3.019931, 6.379764], [0.0, 0.0, -0.0], [2.89, 2.89, -0.0], [0.0, 0.0, 4.253176], [2.89, 2.89, 4.253176], [2.948434, -0.058512, 2.126588], [0.127804, 2.761916, 2.126588], [2.831566, 0.058512, 6.379764], [-0.127804, 3.018084, 6.379764]]}}], "superlattice": {"thicknesses_A": {"Ba₀.₅Ca₀.₅Hf₀.₇₅Sn₀.₂₅O₃": 22.5, "Ba₀.₅Pb₀.₅ZrO₃": 27.6}, "atoms_held": [1, 3, 6, 8, 11, 14, 17, 20, 23, 26, 29, 31, 34, 36, 39, 42, 45, 48, 51, 53, 56, 59, 63, 66, 70, 73, 76, 79, 82, 85, 89, 92, 95, 98, 102, 105, 108, 111, 115, 118], "structure_before_relaxing_A": {"symbols": ["O", "O", "O", "O", "O", "O", "O", "O", "O", "O", "O", "O", "O", "O", "O", "O", "O", "O", "O", "O", "O", "O", "O", "O", "O", "O", "O", "O", "O", "O", "O", "O", "O", "Hf", "Hf", "Hf", "Hf", "Hf", "Hf", "Hf", "Hf", "Sn", "Sn", "Sn", "Ba", "Ba", "Ba", "Ca", "Ca", "Ca", "Ba", "Ba", "Ca", "Ca", "Ca", "O", "O", "O", "O", "O", "O", "O", "O", "O", "O", "O", "O", "O", "O", "O", "O", "O", "O", "O", "O", "O", "O", "O", "O", "O", "O", "O", "O", "O", "O", "O", "O", "O", "O", "O", "O", "O", "O", "O", "Zr", "Zr", "Zr", "Zr", "Zr", "Zr", "Zr", "Zr", "Zr", "Zr", "Zr", "Zr", "Zr", "Ba", "Ba", "Ba", "Pb", "Pb", "Pb", "Ba", "Ba", "Ba", "Ba", "Pb", "Pb", "Pb"], "cell": [[5.78, 0.0, 0.0], [0.0, 5.78, 0.0], [-0.008902, 0.011261, 50.160436]], "positions": [[1.193484, 1.700975, 49.776312], [1.199149, 1.693809, 7.803073], [1.195912, 1.697904, 15.99027], [4.13248, 1.25038, 8.21558], [4.129243, 1.254475, 16.402777], [1.635381, 4.544976, 50.132053], [1.641046, 4.53781, 8.158814], [1.637809, 4.541905, 16.346011], [4.574377, 4.094381, 8.57132], [4.57114, 4.098476, 16.758517], [0.202049, 0.35259, 2.048189], [0.198812, 0.356685, 10.235386], [0.195575, 0.36078, 18.422583], [2.498566, 2.722603, 2.054042], [2.495329, 2.726698, 10.241239], [2.492092, 2.730793, 18.428436], [1.236854, 1.662953, 4.470856], [1.233617, 1.667048, 12.658053], [1.23038, 1.671143, 20.84525], [4.186523, 1.307042, 4.066183], [4.183286, 1.311137, 12.25338], [4.180049, 1.315232, 20.440577], [1.590241, 4.477053, 4.121014], [1.587004, 4.481148, 12.308211], [1.583767, 4.485243, 20.495408], [4.539909, 4.121142, 3.716341], [4.536672, 4.125237, 11.903538], [4.533435, 4.129332, 20.090735], [5.574714, 5.431505, 6.139008], [5.571477, 5.4356, 14.326205], [3.278198, 3.061492, 6.133154], [3.274961, 3.065587, 14.320351], [3.271724, 3.069682, 22.507548], [-0.0, -0.0, 0.0], [5.776763, 0.004095, 8.187197], [5.773526, 0.00819, 16.374394], [2.886763, 2.894095, 8.187197], [2.883526, 2.89819, 16.374394], [5.778382, 0.002048, 4.093598], [5.775145, 0.006143, 12.280795], [5.771908, 0.010238, 20.467992], [2.888382, 2.892048, 4.093598], [2.885145, 2.896143, 12.280795], [2.881908, 2.900238, 20.467992], [2.934255, 5.717159, 2.057255], [2.931018, 5.721254, 10.244452], [2.927781, 5.725349, 18.431649], [0.066971, 2.791015, 2.073282], [0.063734, 2.79511, 10.260479], [0.060497, 2.799205, 18.447676], [2.842508, 0.066936, 6.129941], [2.839271, 0.071031, 14.317138], [5.709792, 2.99308, 6.113915], [5.706555, 2.997175, 14.301112], [5.703318, 3.00127, 22.488309], [1.227955, 1.66444, 24.403496], [1.227955, 1.66444, 32.909848], [1.227955, 1.66444, 41.4162], [4.109184, 1.239306, 24.641592], [4.109184, 1.239306, 33.147944], [4.109184, 1.239306, 41.654296], [4.118086, 1.228045, 0.000212], [1.653012, 4.563216, 24.641168], [1.653012, 4.563216, 33.14752], [1.653012, 4.563216, 41.653872], [4.534241, 4.138082, 24.879264], [4.534241, 4.138082, 33.385616], [4.534241, 4.138082, 41.891968], [4.543143, 4.126821, 0.237884], [0.121263, 0.255881, 26.767968], [0.121263, 0.255881, 35.27432], [0.121263, 0.255881, 43.780672], [2.635976, 2.77133, 26.767968], [2.635976, 2.77133, 35.27432], [2.635976, 2.77133, 43.780672], [1.227955, 1.66444, 29.13244], [1.227955, 1.66444, 37.638792], [1.227955, 1.66444, 46.145144], [4.109184, 1.239306, 28.894344], [4.109184, 1.239306, 37.400696], [4.109184, 1.239306, 45.907048], [1.653012, 4.563216, 28.894768], [1.653012, 4.563216, 37.40112], [1.653012, 4.563216, 45.907472], [4.534241, 4.138082, 28.656672], [4.534241, 4.138082, 37.163024], [4.534241, 4.138082, 45.669376], [5.640933, 5.546641, 22.514792], [5.640933, 5.546641, 31.021144], [5.640933, 5.546641, 39.527496], [5.640933, 5.546641, 48.033848], [3.12622, 3.031192, 31.021144], [3.12622, 3.031192, 39.527496], [3.12622, 3.031192, 48.033848], [5.771098, 0.011261, 24.64138], [5.771098, 0.011261, 33.147732], [5.771098, 0.011261, 41.654084], [2.881098, 2.901261, 24.64138], [2.881098, 2.901261, 33.147732], [2.881098, 2.901261, 41.654084], [2.89, 2.89, 0.0], [5.771098, 0.011261, 28.894556], [5.771098, 0.011261, 37.400908], [5.771098, 0.011261, 45.90726], [2.881098, 2.901261, 28.894556], [2.881098, 2.901261, 37.400908], [2.881098, 2.901261, 45.90726], [2.939532, 5.732749, 26.767968], [2.939532, 5.732749, 35.27432], [2.939532, 5.732749, 43.780672], [0.118902, 2.773177, 26.767968], [0.118902, 2.773177, 35.27432], [0.118902, 2.773177, 43.780672], [2.822664, 0.069773, 22.514792], [2.822664, 0.069773, 31.021144], [2.822664, 0.069773, 39.527496], [2.822664, 0.069773, 48.033848], [5.643294, 3.029345, 31.021144], [5.643294, 3.029345, 39.527496], [5.643294, 3.029345, 48.033848]]}, "structure_after_relaxing_A": {"symbols": ["O", "O", "O", "O", "O", "O", "O", "O", "O", "O", "O", "O", "O", "O", "O", "O", "O", "O", "O", "O", "O", "O", "O", "O", "O", "O", "O", "O", "O", "O", "O", "O", "O", "Hf", "Hf", "Hf", "Hf", "Hf", "Hf", "Hf", "Hf", "Sn", "Sn", "Sn", "Ba", "Ba", "Ba", "Ca", "Ca", "Ca", "Ba", "Ba", "Ca", "Ca", "Ca", "O", "O", "O", "O", "O", "O", "O", "O", "O", "O", "O", "O", "O", "O", "O", "O", "O", "O", "O", "O", "O", "O", "O", "O", "O", "O", "O", "O", "O", "O", "O", "O", "O", "O", "O", "O", "O", "O", "O", "Zr", "Zr", "Zr", "Zr", "Zr", "Zr", "Zr", "Zr", "Zr", "Zr", "Zr", "Zr", "Zr", "Ba", "Ba", "Ba", "Pb", "Pb", "Pb", "Ba", "Ba", "Ba", "Ba", "Pb", "Pb", "Pb"], "cell": [[5.78, 0.0, 0.0], [0.0, 5.78, 0.0], [-0.008902, 0.011261, 50.160436]], "positions": [[1.235733, 1.646277, 49.86926], [1.199149, 1.693809, 7.803073], [1.195845, 1.698801, 15.998437], [4.13248, 1.25038, 8.21558], [4.127817, 1.251729, 16.405248], [1.653347, 4.555169, 50.109437], [1.641046, 4.53781, 8.158814], [1.640515, 4.543318, 16.354718], [4.574377, 4.094381, 8.57132], [4.574021, 4.096569, 16.764931], [0.177048, 0.338201, 2.038036], [0.198812, 0.356685, 10.235386], [0.188279, 0.360002, 18.434656], [2.517516, 2.731442, 2.061872], [2.495329, 2.726698, 10.241239], [2.500507, 2.730944, 18.439262], [1.230048, 1.670806, 4.455314], [1.233617, 1.667048, 12.658053], [1.222322, 1.678765, 20.853322], [4.182931, 1.301461, 4.068156], [4.183286, 1.311137, 12.25338], [4.172892, 1.306496, 20.472086], [1.597362, 4.484389, 4.11276], [1.587004, 4.481148, 12.308211], [1.592526, 4.494148, 20.506043], [4.548665, 4.114697, 3.721906], [4.536672, 4.125237, 11.903538], [4.543677, 4.118989, 20.12374], [5.57805, 5.43136, 6.137403], [5.571477, 5.4356, 14.326205], [3.276578, 3.06196, 6.133562], [3.274961, 3.065587, 14.320351], [3.25009, 3.060766, 22.528556], [0.004093, -0.012498, -0.020093], [5.776763, 0.004095, 8.187197], [5.774535, 0.008216, 16.381056], [2.886763, 2.894095, 8.187197], [2.885746, 2.897812, 16.380364], [5.776587, -0.00158, 4.08864], [5.775145, 0.006143, 12.280795], [5.775049, 0.013299, 20.488496], [2.89392, 2.895315, 4.095077], [2.885145, 2.896143, 12.280795], [2.877843, 2.897294, 20.486076], [2.934075, 5.724088, 2.037437], [2.931018, 5.721254, 10.244452], [2.932564, 5.723137, 18.446218], [0.091463, 2.777047, 2.097121], [0.063734, 2.79511, 10.260479], [0.065597, 2.799012, 18.457819], [2.840722, 0.069211, 6.127297], [2.839271, 0.071031, 14.317138], [5.70974, 2.994824, 6.113856], [5.706555, 2.997175, 14.301112], [5.673412, 3.013425, 22.480251], [1.145107, 1.750785, 24.217146], [1.227955, 1.66444, 32.909848], [1.225614, 1.666828, 41.411822], [4.080555, 1.233388, 24.654603], [4.109184, 1.239306, 33.147944], [4.108201, 1.238405, 41.656665], [4.135806, 1.219555, -0.025836], [1.662028, 4.594026, 24.636177], [1.653012, 4.563216, 33.14752], [1.654325, 4.564574, 41.654357], [4.536319, 4.137222, 24.893078], [4.534241, 4.138082, 33.385616], [4.535843, 4.13663, 41.895263], [4.610231, 4.071335, 0.370375], [0.144839, 0.273615, 26.748621], [0.121263, 0.255881, 35.27432], [0.132063, 0.262542, 43.78189], [2.614474, 2.75541, 26.741265], [2.635976, 2.77133, 35.27432], [2.627478, 2.764131, 43.78057], [1.243701, 1.648753, 29.152399], [1.227955, 1.66444, 37.638792], [1.240089, 1.653804, 46.177206], [4.118323, 1.250675, 28.881978], [4.109184, 1.239306, 37.400696], [4.122705, 1.254905, 45.898809], [1.641849, 4.553439, 28.887278], [1.653012, 4.563216, 37.40112], [1.637963, 4.550358, 45.90853], [4.522529, 4.14915, 28.617121], [4.534241, 4.138082, 37.163024], [4.511037, 4.163108, 45.632802], [5.598584, 5.449366, 22.541278], [5.633597, 5.541781, 31.014008], [5.640933, 5.546641, 39.527496], [5.614647, 5.543678, 48.039649], [3.131658, 3.03707, 31.012746], [3.12622, 3.031192, 39.527496], [3.14064, 3.049149, 48.033588], [5.766581, 0.023992, 24.621761], [5.771098, 0.011261, 33.147732], [5.772067, 0.01221, 41.656466], [2.870593, 2.906481, 24.615485], [2.881098, 2.901261, 33.147732], [2.879951, 2.900707, 41.6556], [2.899534, 2.886237, -0.014083], [5.774393, 0.020739, 28.881099], [5.771098, 0.011261, 37.400908], [5.767471, 0.003008, 45.911112], [2.870568, 2.897575, 28.879805], [2.881098, 2.901261, 37.400908], [2.891762, 2.906084, 45.907711], [2.9455, 5.724255, 26.771665], [2.939532, 5.732749, 35.27432], [2.937866, 5.734504, 43.780724], [0.069884, 2.818996, 26.732908], [0.118902, 2.773177, 35.27432], [0.115923, 2.775312, 43.776162], [2.833192, 0.070673, 22.549511], [2.823221, 0.069416, 31.015086], [2.822664, 0.069773, 39.527496], [2.82187, 0.074868, 48.009493], [5.639458, 3.032829, 31.017741], [5.643294, 3.029345, 39.527496], [5.706889, 2.971559, 48.053464]]}}, "run_times": ["r²SCAN relaxation of a strained layer in the DFT code, 4 runs (20 atoms): 74 to 126 s each on 16 vCPUs (Intel Xeon).", "r²SCAN bands and permittivity of a strained layer in the DFT code, 2 runs (20 atoms): 148 to 253 s each on 16 vCPUs (Intel Xeon).", "r²SCAN, HSE06, dielectric-dependent hybrid and spin–orbit levels of a strained layer in the DFT code, 2 runs (20 atoms): 334 to 366 s each on 16 vCPUs (Intel Xeon).", "r²SCAN relaxation of the superlattice (120 atoms): 399 s on 16 vCPUs (Intel Xeon)."]}